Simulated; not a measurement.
{"material": "amorphous In₆₁Zn₂₈Sn₁₁ oxide", "nominal_atomic_percent": {"In": 25.26, "O": 58.59, "Sn": 4.55, "Zn": 11.59}, "how_its_cells_were_made": "The learned potential PET-MAD-S 1.6 cooled 6 melts of about 102 atoms (starting temperature 3000 to 3500 K) at 70 to 640 K/ps, with its pressure corrected to DFT's, to 45% of their starting temperature, and then to 300 K in a few ps. VASP, in r²SCAN+rVV10 without spin, then relaxed each glass's atoms and volume at 0 K. Springs kept the hot anions from pairing. So fast a quench leaves more disorder than a real glass has, and the composition may really crystallise or unmix.", "cell": "Number 4 of 6. One cell's values scatter about the glass's.", "atoms_in_the_cell": {"In": 26, "O": 61, "Sn": 5, "Zn": 12}, "structure": {"method": "A learned potential's quench, last relaxed in r²SCAN+rVV10 by our DFT code.", "cubic_cell_side_angstrom": 11.013, "positions_angstrom": {"In": [[1.74, 10.78, 1.24], [0.63, 4.07, 4.03], [3.58, 2.94, 2.68], [4.77, 6.61, 7.85], [6.92, 5.66, 3.5], [6.25, 3.16, 1.1], [3.11, 4.77, 9.79], [4.85, 6.07, 0.83], [2.5, 3.43, 6.67], [10.59, 4.44, 9.35], [4.96, 9.72, 10.33], [0.48, 0.77, 4.14], [6.41, 0.42, 2.85], [7.29, 0.58, 10.06], [7.55, 8.9, 1.03], [3.37, 9.12, 6.86], [8.73, 5.66, 6.63], [3.52, 0.41, 4.63], [7.3, 4.99, 9.65], [6.02, 0.37, 7.2], [1.99, 7.97, 9.61], [1.13, 6.54, 6.61], [10.44, 10.53, 9.46], [8.5, 2.85, 4.11], [6.52, 8.68, 4.87], [3.97, 8.66, 2.32]], "O": [[5.02, 4.42, 3.65], [10.85, 0.33, 7.6], [3.65, 10.09, 0.83], [5.61, 8.04, 0.99], [3.48, 3.24, 8.47], [10.36, 5.19, 5.3], [8.81, 4.98, 3.05], [2.16, 5.06, 5.26], [1.0, 9.71, 10.55], [0.27, 7.16, 10.45], [7.76, 6.79, 8.24], [1.67, 8.85, 2.27], [6.71, 5.2, 1.33], [1.91, 3.99, 2.38], [9.24, 8.78, 10.91], [5.32, 5.61, 9.58], [9.17, 2.1, 5.94], [4.18, 4.01, 0.63], [10.47, 6.21, 7.94], [10.52, 10.94, 2.31], [2.35, 1.04, 2.97], [0.13, 7.75, 5.11], [3.4, 6.56, 2.61], [4.85, 10.01, 3.76], [6.61, 1.76, 4.56], [7.32, 9.98, 6.27], [5.45, 8.19, 6.73], [0.7, 3.59, 7.83], [6.88, 9.38, 9.61], [6.58, 10.76, 0.84], [1.81, 10.29, 5.17], [5.55, 7.14, 3.88], [8.67, 4.17, 8.23], [7.94, 0.78, 8.09], [7.96, 2.03, 2.1], [7.49, 9.63, 3.16], [3.0, 6.66, 0.0], [6.73, 2.91, 10.11], [10.41, 2.5, 3.2], [1.24, 4.66, 10.61], [1.1, 2.39, 5.37], [9.56, 9.03, 8.16], [9.02, 5.77, 10.52], [10.09, 10.46, 5.05], [6.03, 2.55, 7.2], [5.28, 0.58, 9.24], [9.55, 8.03, 2.46], [7.39, 4.36, 5.27], [2.68, 6.13, 8.12], [8.17, 7.04, 4.96], [4.14, 10.99, 6.56], [4.76, 5.16, 6.21], [1.44, 8.54, 7.55], [0.79, 1.42, 0.48], [9.24, 0.7, 10.66], [3.88, 8.58, 8.91], [0.16, 5.82, 2.5], [3.79, 2.51, 5.08], [10.01, 3.44, 0.37], [2.96, 7.67, 5.31], [5.08, 1.78, 2.04]], "Sn": [[3.89, 6.05, 4.53], [9.57, 7.43, 9.38], [9.87, 1.62, 1.3], [9.92, 6.67, 3.89], [5.6, 3.37, 5.42]], "Zn": [[1.15, 3.21, 0.75], [10.94, 8.37, 1.01], [1.57, 8.62, 4.16], [8.02, 2.6, 7.45], [1.79, 5.98, 1.43], [9.42, 9.73, 3.42], [8.98, 0.1, 6.51], [9.61, 5.1, 1.28], [10.87, 2.14, 6.93], [0.17, 9.63, 6.54], [7.33, 8.73, 7.87], [5.09, 2.51, 9.04]]}}, "density": {"method": "The volume that VASP's r²SCAN+rVV10 gave after the learned potential's quench.", "known_error": "It was 4% from the measured density (root mean square) in 45 oxide glasses and dense films.", "g_per_cm3": 6.64}, "thermal_conductivity": {"method": "Calculated by the harmonic theory of Allen and Feldman, in r²SCAN+rVV10 without spin, by our plane-wave PAW DFT code. That relaxed the cell's atoms again at its volume, to 0.003 eV/Å, and found its force constants by perturbation theory, at 500 eV and Γ. They were interpolated to 4×4×4 wavevectors, with the long-ranged forces of the Born charges. A mode's diffusivity sums its couplings to the others by the heat flux, and we gave that sum's delta function a Gaussian's standard deviation of 0.93 meV, which is four spacings of the lower half of the modes. The modes have Bose–Einstein statistics, and the structure is frozen at every temperature. Anharmonicity, the long free paths of sound waves, any electrons' heat and a film's interfaces are left out.", "known_error": "It usually reads low, and it failed its check on films. For about 55 bulk oxide glasses at room temperature, it gave a median 0.8 of the measured value, and 0.65 to 1.1 for eight in ten. About a quarter of those were measured as diffusivities, which we multiplied by our own heat capacities. For 19 oxide and nitride films the median was 0.8 too, but that range was 0.5 to 1.6, and it predicted the changes between one laboratory's films no better than assuming none. In–Zn and In–Ga–Zn oxides read 0.45 to 0.75, and no oxide of Hf or Zr could be checked. Other temperatures are nearly unchecked, and the cold values can be much lower still, as Si₃N₄'s was at 100 K.", "at_300_k_w_per_m_k": 0.802, "along_x_y_and_z_at_300_k_w_per_m_k": [0.836, 0.772, 0.798], "by_temperature_w_per_m_k": {"100 K": 0.451, "150 K": 0.593, "200 K": 0.691, "250 K": 0.757, "300 K": 0.802, "400 K": 0.856, "500 K": 0.884, "600 K": 0.901}}, "dielectric_response": {"method": "Perturbation theory in r²SCAN+rVV10 by our DFT code, on a shifted 2×2×2 mesh, with the ions' part from the harmonic modes at Γ. One soft mode can dominate that part in a cell.", "known_error": "These weren't themselves checked against measurements. In 356 oxide cells both constants were a median 2% above those of a method in VASP, whose static constant erred by about 25% against measured oxides. That one was 1.6 to 1.8 times too high for five of nine films with much La or Zr, and only 0.4 to 0.6 of the four highest measured constants, those of Nb₂O₅, SrTa₂O₆, LaLuO₃ and a bismuth borate.", "electronic_dielectric_constant": 4.49, "static_dielectric_constant": 19.0, "mean_born_charges_e": {"In": 3.27, "O": -2.14, "Sn": 3.97, "Zn": 2.16}}, "notes_on_the_results": {"remarks": ["4 of the 6 melts showed Bragg peaks at first, and ended amorphous only when cooled again, faster."]}, "run_times": ["r²SCAN+rVV10 relaxation, perturbation theory with a field and Allen–Feldman sums in our DFT code (104 atoms): 785 s on 16 vCPUs (AMD EPYC)."]}